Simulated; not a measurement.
{"formula": "TaC", "space_group": "Fm-3m", "property": "dilute substitutional solute", "of": {"solute": "Ti", "on_the_site_of": "Ta"}, "method": {"name": "r²SCAN supercell, relaxed in a fixed cell and corrected for its strain", "program": "dft", "known_error": "In pure non-magnetic metals, plain r²SCAN missed 22 measured heats of solution by 0.13 eV on average and up to 0.5, 32 changes of volume by 0.6 Å³ and up to 3.8, with transition metals' the worst, and 18 bindings with a vacancy by 0.07 eV and up to 0.2, and all three heats at saturation were 0.3 to 0.7 eV too high; no compound was checked."}, "notes": ["One atom of Ti took the place of one of Ta in a supercell of 54 atoms that repeats every 9.5 Å, and the atoms were relaxed in the fixed cell.", "No site between the atoms was calculated. Each relaxation kept its starting symmetry, so a lower form with less would have been missed. Zero-point motion and the entropy of vibrations are left out.", "The values leave out spin–orbit coupling."], "values": {"replaces": "Ta", "heat_of_solution_from_its_element_eV": -2.44, "chemical_potential_of_the_replaced_atom_for_that_heat_from_its_element_eV": -1.38, "heat_of_solution_at_saturation_eV": -0.04, "change_of_volume_Å3_per_solute_atom": -1.3, "strongest_binding_with_a_neighbouring_vacancy_that_is_not_rare_at_that_chemical_potential_eV": -0.1, "that_vacancy_is_of": "C"}, "structure": {"cell": {"a": 4.462}, "sites": [["Ta", "4a", 0, 0, 0], ["C", "4b", 0.5, 0.5, 0.5]], "relaxed_in": "r²SCAN", "starting_structure": "a measured one from the Crystallography Open Database"}, "ground_state": {"method": "r²SCAN", "program": "dft", "energy_above_hull_meV_per_atom": 0, "magnetic_order": "none"}, "notes_on_the_results": {"notes": ["Its heat of solution on Ta is −2.44 eV, counted from ω-Ti (space group P6/mmm, lower in r²SCAN than its usual form), so dissolving it gives off heat. That is for the growth of the host that favours the solute most, with a chemical potential, counted from the element at 0 K, of −1.38 eV for Ta, in equilibrium with elemental C. At saturation the heat on Ta is −0.04 eV, with chemical potentials, counted from the elements at 0 K, of −2.05 eV for Ti and −1.02 eV for Ta, in equilibrium with solid TiTa₄C₅ from our own calculations. That heat depends on how stable solid TiTa₄C₅ really is, for which only a predicted structure was used. With little or no cost even then, it may dissolve far beyond the dilute limit, or form a compound that isn't listed. The other elements' sites weren't calculated, and may be cheaper.", "Relaxing moves the nearest atoms: 6 C by under 0.01 Å on average. By the cell's stress and the host's bulk modulus, each atom of Ti would shrink the crystal by 1.3 Å³, or 12% of a mean atom's volume. The Ti has next to no moment.", "Its binding energy with a vacancy of C at 2.23 Å is −0.10 eV, so they repel. There the Ti, which is on Ta, moves 0.11 Å away from the empty site. With other neighbours it is −0.35 eV for Ta at 3.16 Å. Each is counted from the solute and the vacancy in cells of their own, with every cell corrected for its strain. A lone vacancy takes 0.65 eV on C and 1.86 eV on Ta, in the growth for which the heat of solution is given. A kind that takes over 0.3 eV more than the cheapest is rare, and its binding doesn't count."]}, "run_times": {"this_property": ["Choice of a supercell: 5 s on 16 vCPUs (Intel Xeon).", "r²SCAN single point, 3 runs (2 atoms, 18×18×18 k-mesh): 5 to 10 s each on 4 vCPUs (Intel Xeon), summing to 22 s.", "r²SCAN single point, 15 runs: from 12 s (53 atoms, 3×3×3 k-mesh, spin-polarised) to 96 s (54 atoms, 6×6×6 k-mesh) on 16 vCPUs, summing to 8.7 min.", "r²SCAN relaxation in a fixed cell, 10 runs (3×3×3 k-mesh): from 7 s (54 atoms, 5 steps) to 41 s (53 atoms, 7 steps) on 16 vCPUs, summing to 3.5 min.", "Together these used 3.3 vCPU-hours.", "Its runs, timed or not, include those on the perfect crystal, but not any shared ones behind its elements' energies and its competing phases."]}}